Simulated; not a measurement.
{"formula": "CsGeCl3", "space_group": "R3m", "property": "relaxed structure and ground state", "method": {"name": "vdW-DF3-opt2", "program": "VASP 6.6.1", "in_general": "The crystal is relaxed with density functional theory in VASP, a plane-wave PAW code, using vdW-DF3-opt2, a nonlocal van der Waals functional, with spin. DFT starts from a learned potential's guess (PET-MAD or PET-OMat) where that lies near the starting structure, and from the starting structure too where the guess goes far. A few collinear magnetic orders are tried wherever a moment survives, and the relaxation keeps the starting symmetry unless such an order lowers it. All this is at 0 K, for perfectly ordered crystals, without zero-point energy, spin–orbit coupling or a Hubbard U. VASP gives the energies, forces and stresses, and our own optimiser moves the atoms and the cell, with the stress corrected for the finite cutoff."}, "structure": {"cell": {"a": 7.535, "c": 9.31}, "sites": [["Cs", "3a", 0, 0, 0], ["Ge", "3a", 0, 0, 0.4859], ["Cl", "9b", 0.1566, 0.8434, 0.3451]], "relaxed_in": "vdW-DF3-opt2", "starting_structure": "a calculated one from the Materials Project", "before_relaxation": {"space_group": "R3m", "cell": {"a": 7.694, "c": 9.535}, "sites": [["Cs", "3a", 0, 0, 0], ["Ge", "3a", 0, 0, 0.4829], ["Cl", "9b", 0.1506, 0.8494, 0.351]]}}, "values": {"volume_Å3_per_atom": 30.52, "density_g_per_cm3": 3.39, "formation_energy_eV_per_atom": -1.547, "band_gap_eV": 1.54, "least_direct_gap_eV": 1.54, "magnetic_order": "none"}, "notes_on_the_results": {"notes": ["Relaxed CsGeCl₃: space group R3m, 5 atoms in the primitive cell, 30.52 Å³ per atom, 3.39 g/cm³", "Neighbours: Cs has 12 Cl (6 at 3.77, 3 at 3.78 and 3 at 3.81 Å) [CsCl₁₂ cuboctahedron]. Ge has 6 Cl (3 at 2.43 and 3 at 2.92 Å) [GeCl₃ trigonal pyramid]. Cl has 2 Ge at 2.43 and 2.92 Å (175° apart) and 4 Cs (2 at 3.77, 1 at 3.78 and 1 at 3.81 Å).", "Formation energy: −1.547 eV per atom, from bcc Cs (space group Im-3m), Ge (space group Fd-3m) and Cl₂ molecules.", "Magnetism: no moments survive from a start with parallel spins.", "Band gap (vdW-DF3-opt2): 1.54 eV, direct, at the zone-boundary point k = (0, 0, 1.5). Here k is in the reciprocal axes of the conventional cell."]}, "run_times": {"this_calculation": ["VASP, vdW-DF3-opt2 single point, 2 runs (5 atoms): 17 s (32 k-points, spin-polarised, light settings) and 35 s (128 k-points) on 16 vCPUs (AMD EPYC).", "The learned potential PET-OMat, finite-difference Hessian to precondition DFT's relaxation (5 atoms): 9 s on 4 vCPUs (Intel Xeon).", "VASP, vdW-DF3-opt2 relaxation (5 atoms, 32 k-points, 4 steps): 57 s on 16 vCPUs (Intel Xeon).", "VASP, vdW-DF3-opt2 single point with band energies (5 atoms, 54 k-points, bands at 86 k-points): 33 s on 16 vCPUs (AMD EPYC).", "Together these used 38 vCPU-minutes."]}}